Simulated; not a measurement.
{"formula": "RhPd12Au3", "space_group": "P4/mmm", "property": "relaxed structure and formation energy", "method": {"name": "r²SCAN", "program": "dft", "known_error": "On alloys and other crystals with few anions or none in our tests, it missed measured formation enthalpies by 0.05 eV per atom and volumes by 1.5% on average. Its competing phases and elements may have used any of our builds. Put on one zero, their energies agreed within 0.13 meV per atom in nine of ten, but about one magnetic run in fifty ended in another state."}, "notes": ["A learned potential took the relaxation's first steps, and DFT finished it. No distortion of lower symmetry was looked for, except any that an order of spins or orbitals brings, so the crystal may be unstable against one.", "The values with spin–orbit coupling rest on a further run, with no atom moved and the spins started along c. All the others leave it out.", "The hull is built from a list of measured and predicted phases of these elements, in the same method. Most of those were relaxed by a learned potential and then loosely by DFT, which in a few left the potential's cell as it was.", "In our tests the cohesive energies of 22 transition metals missed by 0.4 eV per atom on average, and a compound carries its elements' errors in proportion.", "The states at the Fermi level are averaged over about 0.1 eV.", "A label such as Pd1 counts that element's sites, in the structure's order.", "The formation energy is relative to fcc Rh, fcc Pd (ferromagnetic in r²SCAN, unlike the real metal; the moments lower that metal by about 10 meV per Pd atom) and fcc Au.", "Our list of phases has no other structure of this formula, so none was compared.", "The magnetic orders were compared without spin–orbit coupling, which is strong on Rh, and can change which is lowest.", "r²SCAN can give a metal moments that are too large, or that the real one lacks, and can choose the wrong order."], "values": {"formation_energy_eV_per_atom": -0.026, "energy_above_hull_meV_per_atom": 16, "cohesive_energy_eV_per_atom": 4.08, "band_gap_eV": 0.0, "states_at_fermi_level_per_eV_per_atom": 1.05, "unenhanced_sommerfeld_coefficient_mJ_per_K2_per_mol_of_atoms": 2.48, "density_g_per_cm3": 13.3, "volume_Å3_per_atom": 15.38, "magnetic_order": "ferromagnetic", "kind_of_order_is_decided_in_this_method": true, "net_moment_μB_per_formula_unit": 5.28, "formation_energy_with_spin_orbit_eV_per_atom": -0.032, "band_gap_with_spin_orbit_eV": 0.0, "states_at_fermi_level_with_spin_orbit_per_eV_per_atom": 1.12, "dimensions_of_bonding": 3, "is_polar": false, "nearest_neighbours_Å": {"Pd–Pd": 2.74, "Rh–Pd": 2.74, "Pd–Au": 2.79}, "neighbours": {"Rh": "12 Pd (8 at 2.74 and 4 at 2.79 Å) [cuboctahedron]", "Pd1": "8 Pd at 2.74 Å and 4 Rh at 2.79 Å [cuboctahedron]", "Pd2, Pd3 and Pd5": "4 Au at 2.79 to 2.81 Å and 8 Pd at 2.79 to 2.81 Å [cuboctahedron]", "Pd4": "2 Rh at 2.74 Å, 8 Pd (2 at 2.74, 4 at 2.79 and 2 at 2.81 Å) and 2 Au at 2.82 Å [cuboctahedron]", "Au1 and Au2": "12 Pd at 2.79 to 2.82 Å [cuboctahedron]"}, "shortest_distances_of_other_pairs_Å": {"Rh–Au": 3.91, "Rh–Rh": 3.94, "Au–Au": 3.94}, "lowest_mixture_of_other_formulas": [{"formula": "Pd3Au", "space_group": "Pm-3m", "share_of_atoms": 0.75, "formation_energy_eV_per_atom": -0.055, "structure_is_from": "the Materials Project"}, {"formula": "Pd", "share_of_atoms": 0.188}, {"formula": "Rh", "share_of_atoms": 0.062}], "energy_above_that_mixture_meV_per_atom": 16}, "structure": {"cell": {"a": 3.945, "c": 15.81}, "sites": [["Rh", "1a", 0, 0, 0], ["Pd", "1c", 0.5, 0.5, 0], ["Pd", "1d", 0.5, 0.5, 0.5], ["Pd", "2h", 0.5, 0.5, 0.2469], ["Pd", "4i", 0, 0.5, 0.1202], ["Pd", "4i", 0, 0.5, 0.3738], ["Au", "1b", 0, 0, 0.5], ["Au", "2g", 0, 0, 0.2475]], "relaxed_in": "r²SCAN", "before_relaxation": {"source": "a calculated one from the Alexandria database", "space_group": "P4/mmm", "cell": {"a": 3.994, "c": 15.936}, "sites": [["Rh", "1a", 0, 0, 0], ["Pd", "1c", 0.5, 0.5, 0], ["Pd", "1d", 0.5, 0.5, 0.5], ["Pd", "2h", 0.5, 0.5, 0.2472], ["Pd", "4i", 0, 0.5, 0.1202], ["Pd", "4i", 0, 0.5, 0.3737], ["Au", "1b", 0, 0, 0.5], ["Au", "2g", 0, 0, 0.2472]]}}, "run_times": {"relaxation_and_ground_state": ["The learned potential PET-MAD, first guess at the structure, which DFT may not use (16 atoms): 10 s on 4 vCPUs (AMD EPYC).", "r²SCAN single point, 5 runs (16 atoms): from 26 s (196 k-points, light settings) to 60 s (196 k-points, spin-polarised, light settings) on 4 vCPUs (Intel Xeon), summing to 3.9 min.", "r²SCAN single point, 13 runs (spin-polarised): from 11 s (16 atoms, 200 k-points, light settings) to 1.7 min (32 atoms, 576 k-points) on 16 vCPUs, summing to 11 min.", "r²SCAN relaxation, 4 runs (spin-polarised): from 15 s (16 atoms, 196 k-points, 4 steps) to 2.5 min (32 atoms, 576 k-points, 4 steps) on 16 vCPUs (AMD EPYC), summing to 4.2 min.", "r²SCAN single point (32 atoms, 324 k-points, spin-polarised): 15 min on 32 vCPUs (Intel Xeon).", "r²SCAN relaxation (32 atoms, 324 k-points, spin-polarised, 5 steps): 53 min on 32 vCPUs (Intel Xeon).", "r²SCAN single point with band energies (16 atoms, 1,152 k-points, bands at 111 k-points, spin-polarised): 46 s on 16 vCPUs (AMD EPYC).", "r²SCAN single point with density of states (16 atoms, 98 k-points, 784-point k-mesh for the density of states, spin-polarised): 37 s on 16 vCPUs (Intel Xeon).", "r²SCAN+SOC single point with density of states (16 atoms, 98 k-points, 784-point k-mesh for the density of states): 57 s on 16 vCPUs (AMD EPYC).", "Together these used 41 vCPU-hours."]}}